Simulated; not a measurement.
{"formula": "Ca3Cu4Si4", "space_group": "Immm", "property": "orbital make-up of the electronic states", "method": {"name": "r²SCAN, with Löwdin's projections of the states", "program": "our DFT code", "known_error": "In our tests on 61 crystals, our DFT code and VASP agreed within 0.05 eV on a centre and 1 point on a share nine times in ten, but another choice of orbitals often changes a share by 10 to 60% of itself, and typically moves a centre by 0.1 eV, or by 0.3 for an early metal's d and 0.7 for a metal's p."}, "notes": ["Our DFT code projects the states on free atoms' orbitals, made orthogonal by Löwdin's method, and our own script averages over energy, so counts and shares are approximate.", "A shell's centre is the mean energy of the middle 80% of its filled states, over all its element's atoms, and its marks are the means around their 10% and 90% points. Its count includes its share of the bonds, so a formally empty shell has one too.", "Energies are from the Fermi level, and states are counted down to −12 eV, or −17 for Si 3p. A shell may have gaps between its marks, so its centre is a mean and needn't be a level. Weight in a distant band can pull a mark far out, and the centre too.", "Densities of states are of both spins, and are converged to about 5%, except beside narrow peaks and in dips. Those at the Fermi level are averaged over about 0.1 eV, so beside a steep edge they take in its tail.", "The rest of the states lies in shells that aren't named, such as most elements' outer s, or in no orbital, as between the atoms. Most metals' empty p shells aren't projected on, so their neighbours' counts and shares take in part of that weight.", "The empty d shell of Ca is projected on for the shares, and not for the counts.", "The d shell of Ca is wide enough to take in part of the neighbours' states, so its weight at the Fermi level can be too high."], "caution": "The crystal's structure or ground state is in some doubt; see the notes after the results.", "values": {"filled_shells": {"Cu 3d": {"electrons_per_atom": 9.7, "centre_eV": -3.13, "lower_mark_eV": -4.0, "upper_mark_eV": -2.2}, "Si 3p": {"electrons_per_atom": 3.6, "centre_eV": -2.42, "lower_mark_eV": -5.2, "upper_mark_eV": -0.4}}, "states_at_the_fermi_level_per_eV_per_atom": 0.45, "mean_states_per_eV_per_atom_in_ranges_from_the_fermi_level": {"−1.5 to 0 eV": 0.54, "−0.3 to 0 eV": 0.5, "0 to 0.3 eV": 0.4, "0 to 1.5 eV": 0.23}, "shares_at_the_fermi_level_percent": {"Si 3p": 53, "Ca 3d": 23, "Cu 3d": 14, "the rest": 10}, "states_at_the_fermi_level_per_eV_per_atom_of_its_element": {"Ca 3d": 0.38, "Cu 3d": 0.18, "Si 3p": 0.65}}, "structure": {"cell": {"a": 4.199, "b": 6.619, "c": 13.623}, "sites": [["Ca", "2a", 0, 0, 0], ["Ca", "4j", 0.5, 0, 0.3711], ["Cu", "8l", 0, 0.3116, 0.3297], ["Si", "4h", 0, 0.1787, 0.5], ["Si", "4i", 0, 0, 0.2203]], "relaxed_in": "r²SCAN", "starting_structure": "a calculated one from the Alexandria database"}, "ground_state": {"method": "r²SCAN", "program": "our DFT code", "energy_above_hull_meV_per_atom": 74, "magnetic_order": "none"}, "notes_on_the_results": {"notes": ["Within 1.5 eV of the Fermi level the density of states, per eV and atom and averaged over about 0.1 eV, is highest (0.67) at −1.15 eV. Within 1.5 eV of the Fermi level it is lowest (0.13) at +1.35 eV.", "The remaining notes are on the crystal's structure and ground state.", "Another structure of this formula, one from Alexandria in space group Immm too but with its atoms arranged differently, lies 69 meV per atom below the crystal."]}, "run_times": {"this_property": ["Our DFT code, r²SCAN single point with density of states, 2 runs (11 atoms, 9×9×9 k-mesh, 16×16×16 k-mesh for the density of states): 36 to 78 s each on 16 vCPUs.", "Of these, the runs added for the analysis of the shells (methods run: r²SCAN) used 9.6 vCPU-minutes.", "Of these, the runs added for the analysis of the Fermi level (methods run: r²SCAN) used 21 vCPU-minutes.", "A calculation may also rest on runs that weren't added for it."]}}